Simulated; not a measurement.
{"film": "amorphous In–Ti oxide (In:Ti = 5:1)", "defect": "one H in an oxygen vacancy", "series": "Single H atoms in oxygen vacancies in amorphous In–Ti oxide (In:Ti = 5:1), from site to site", "method": "Plane-wave PAW DFT in our DFT code, at the one k-point (¼, ¼, ¼) and at the film's own fixed lattice. r²SCAN found the structures, with the middle of a smooth cutoff at 330 eV in the searches and then at 540 eV. HSE06, DD-PBE0 and HISS are single points at those structures, at 510 eV. DD-PBE0 has 1/ε∞ = 0.24 of exact exchange, by the film's calculated ε∞, and HISS is a double range-separated hybrid. An even number of electrons was relaxed without spin, and then tested for a lower magnetic state in r²SCAN, but in the hybrids' single points only at saddles with a narrow gap, and where Ti has about a fifth or more of r²SCAN's highest filled level. \"HSE06, relaxed\" is no single point, but has each structure converged again in HSE06. At each charge DFT relaxed starting structures about the site, and for a full shell that stayed there a learned potential proposed more. The lowest form at the site was taken, which needn't be the lowest in the cell. Where hops were searched, it then settled, step by step, into any lower minimum that it reaches with its electrons kept, either over less than 0.2 eV or, if that minimum is no hop away, by a way no higher than its lowest hop. Values are for the settled form unless they say otherwise. No search was made for single electrons on one or two Ti ions, which r²SCAN may not hold. Only forms with the H on metal were searched, and a hydroxyl beside trapped electrons may lie lower, as one did by 1.1 eV in r²SCAN in a cell of amorphous SnO₂. Further electrons count as the defect's if a metal within 4.2 Å of the H has a good share of them, so their trap may be a new bond beside it. Some starts at −1 moved metals, an O or the H by 1 to 3 Å to make room for one, and how fast such a form arises is unknown. The learned potential followed up only the first round of those starts, and only where that gave a new or lower form. A formation energy has the Fermi level at the conduction edge, counts O from ½O₂ and H from ½H₂ at rest, and has Kumagai and Oba's correction for a charge's images. A level (q/q′) is the Fermi level at which those charges tie. Levels are counted from the same method's conduction edge in the perfect cell, with its atoms at rest, so a negative one is in the gap and a positive one in the band. That edge is at Γ, from a 2×2×2 mesh. Electrons that spread over more than a quarter of the atoms are the band's, and give no value. Atoms' shares and charges, lengths and harmonic wavenumbers are r²SCAN's. A free energy adds the ideal gas and three modes for each atom that comes or goes, and no other change in the film's vibrations or edges. To see whether the glass itself had relaxed, each full shell's form was undone, with any missing O put back in the best of up to 25 holes. A form one hop away wasn't, and may include such a gain. It's the end of one of the lowest few hops, and others may end lower. A metal counts as bonded to O and to H within 2.65 and 2.45 Å for In and 2.55 and 2.3 Å for Ti. A bond to O is broken or made if it passes that by 0.15 Å on both sides. Coordinates are in Å from the O, the vacant site, the H or the middle of two H.", "film's_making": "The film is modelled by 6 cubic and periodic cells of 155 atoms, with no surface and no hydrogen of their own. They're fully oxidised (In at +3, Ti at +4), so no cation dopes them, and they have no carriers. A learned potential cooled each from a melt, at 30 K/ps from 1,900 to 700 K, at no pressure. Its cations began mixed at random, and cells so small can't show whether they would separate. 1 more of this film's cells was dropped for beginning to crystallise. r²SCAN relaxed the cells to zero pressure, though a cube keeps a shear stress, mostly of 1 to 2 GPa, and aged them: it put a vacancy (neutral, and +2) or a proton at each O, or a hydride beside each metal atom, relaxed, undid that and relaxed again, and kept forms that were over 0.04 eV lower with no O–O or metal–metal bond. A wider search can still find lower ones. A sputtered or ALD film isn't made so, and its structure may differ.", "known_errors": "A random sample of defects was repeated, across some tens of amorphous oxides of In or Sn with various other cations. At the same structures, 34 r²SCAN levels differed in VASP by 0.03 eV, and 70 formation energies by 0.05 (root mean squares; 2 and 4% of the gap). From each method's conduction edge, 136 levels lay on average 0.53 eV higher in r²SCAN than in the RPA with G₀W₀'s edge, and 0.38 higher in HSE06 (20 and 14% of G₀W₀'s gap). DD-PBE0's and HISS's differed from the RPA's by 2 and 4% of it (root mean squares), though their gaps are 19 and 23% wider. None of those was a one-electron level, or that of a hydroxyl's own search. The following tests are of the same methods in amorphous In–Ga–Zn oxides, and not in this film. At 34 sites r²SCAN's search was repeated with twice the effort and another seed. Of their 60 forms, 49 kept their energy within 0.05 eV. Seven came out lower, by up to 0.4 eV (about 30% of r²SCAN's gap), and four higher, by up to 0.75. Forms in five compositions were relaxed again in cells eight times as large, in r²SCAN at the lower cutoff and with no new search. Some bare vacancies then gave their electrons to the band, and fell by 0.4 to 1.5 eV (30% of r²SCAN's gap or more), so the small cell can hold forms that a film wouldn't. They were all three neutral ones whose filled level lay within 0.3 eV of the conduction edge, three of 13 from there to 0.7, and seven of nine at +1 within 0.6, but none of 13 deeper forms. With electrons kept at the defect, 39 levels moved by 0.05 eV (root mean square; 4% of that gap), and 81 formation energies by 0.06, but 20 others, in which more than five atoms move over 0.5 Å, by 0.18 (15%). Those tests were made before starts that rearrange the film were added at −1. With about twice the starts, that form's energy then stayed within 0.05 eV at 11 of 16 sites, fell at two, by up to 0.7 eV (about half of r²SCAN's gap), and rose at three, by up to 0.5. In cells eight times as large, 20 forms with two electrons trapped beside one H were relaxed again too. Five of the nine whose filled level lay over r²SCAN's conduction edge or within 0.3 eV of it gave them to the band, but none of 11 deeper ones. With their electrons kept, their levels moved by 0.05 eV (root mean square; 3% of r²SCAN's gap).", "lab_check": "Nothing that this method gives for defects in this film has been checked against measurements. Against six measured amorphous oxides with Sn or Mg, HSE06's gaps were on average 31% too narrow, and HISS's and DD-PBE0's 12 and 15% off (root mean squares). What follows is of the same method in oxides of In, Ga and Zn alone. We found no measured thermodynamic level or formation energy of this defect in an amorphous film, so those and their trends with composition are unchecked. In crystalline ZnO, r²SCAN makes H on an O site a shallow donor, as is observed. Five of hydrogen's harmonic wavenumbers in crystalline ZnO and In₂O₃ were 5.3% from measured ones in r²SCAN (root mean square, with the stretches' anharmonicity taken out), which just misses our bar of 5%. This defect's two were 8% low and 5% high. HSE06's gap of amorphous InGaZnO₄ is 21% under measured ones, and DD-PBE0's and HISS's are 8 to 9% over.", "cell": {"atoms": "In50 Ti10 O95", "side_Å": 12.6, "film's_density_g/cm³": 6.37}, "site": "cell 4, site 86 (In3), an O that was chosen at random, apart from its cell's others", "that_O_in_the_perfect_film": {"its_metals_(and_how_many_O_each_has)": "In at 2.04 Å (6 O), In at 2.09 Å (6 O), In at 2.12 Å (6 O)", "Bader_charge_e": -1.28, "electron's_potential_energy_over_the_mean_at_O_eV": 0.48, "atoms_within_3.5_Å_xyz": "O 0.00 0.00 0.00; In -0.31 -0.43 1.97; In 0.04 -0.21 -2.08; In 0.08 2.11 0.19; O 0.64 1.51 2.27; O 0.49 2.00 -1.95; O -2.50 -0.48 1.47; O -2.16 0.17 -2.09; O -2.03 2.29 -0.37; O -0.33 -2.28 -2.08; O 2.44 -0.20 -1.96; In -2.93 -1.20 -0.48; O 2.40 2.26 0.15; O 3.04 -0.76 1.21; O -0.89 -2.42 2.31"}, "cell's_gap_eV": {"r²SCAN": 1.74, "HSE06": 2.7, "DD-PBE0": 3.32, "HISS": 3.63, "HSE06, relaxed": 2.75}, "calculated_static_permittivity_in_the_correction": 18.1, "charges": [{"charge": "+1", "starting_structures": "28", "hydrogen_is": "H on metal", "hydrogen": [{"nearest_O_Å": 2.688, "its_metals": "In at 1.93 Å (5 O), In at 2.24 Å (5 O), In at 2.25 Å (5 O)", "Bader_charge_e": -0.48}], "from_the_chosen_site_Å": 0.1, "film's_change": {"furthest_move": "O by 0.16 Å"}, "atoms_within_3.5_Å_xyz": "H 0.00 0.00 0.00; In -0.33 -0.38 1.86; In 0.01 -0.16 -2.23; In 0.05 2.24 0.16; O 0.59 1.54 2.12; O 0.42 1.99 -1.95; O -2.48 -0.42 1.33; O -0.34 -2.19 -2.01; O -2.14 0.21 -2.11; O -2.02 2.29 -0.36; O 2.35 -0.16 -2.02; O 2.93 -0.72 1.08; O 2.35 2.30 0.07; In -3.02 -1.17 -0.59; O -0.90 -2.35 2.20", "H's_wavenumbers_cm⁻¹": [1211, 750, 640], "formation_energy_eV": {"r²SCAN": 3.1, "HSE06": 3.08, "DD-PBE0": 3.37, "HISS": 3.71, "HSE06, relaxed": 3.12}, "of_which_the_images'_correction_in_r²SCAN_eV": 0.09, "a_lower_form_one_hop_away": {"hop": "from H on metal to a hydroxyl", "barrier_in_r²SCAN_eV": 1.21, "formation_energy_eV": {"r²SCAN": 2.92, "HSE06": 2.88, "DD-PBE0": 3.15, "HISS": 3.72, "HSE06, relaxed": 2.91}}, "to_add_for_a_free_energy_eV": {"for its O, against 0.2 bar of O₂": {"100 °C": -0.38}, "for its H, against 0.05 bar of H₂": {"100 °C": 0.28}, "note": "Those two gases can't be in equilibrium together. In H₂, water sets a far lower potential for O, which wasn't calculated."}}, {"charge": "0", "starting_structures": "11, of which 7 gave electrons to the conduction band", "hydrogen_is": "H on metal", "hydrogen": [{"nearest_O_Å": 2.724, "its_metals": "In at 2.00 Å (5 O), In at 2.02 Å (4 O)", "Bader_charge_e": -0.42}], "trapped_electrons": {"of_the_highest_filled_level": "In with 4 O has 18% (and gains 0.53 e), In with 5 O has 13% (and gains 0.27 e)", "closest_of_those_metals": "In–In at 2.92 Å, against 3.13 in the perfect film"}, "from_the_chosen_site_Å": 0.5, "film's_change": {"furthest_move": "O by 1.71 Å", "move_over_0.5_Å": "4 O", "bonds_broken": "3 In–O", "bonds_made": "5 In–O"}, "trapped_electrons'_Kohn–Sham_level_eV": {"r²SCAN": -0.41, "HSE06": -0.93, "DD-PBE0": -1.54, "HISS": -1.51, "HSE06, relaxed": -0.8}, "formation_energy_eV": {"r²SCAN": 4.59, "HSE06": 4.5, "DD-PBE0": 4.5, "HISS": 4.89, "HSE06, relaxed": 4.5}}, {"charge": "−1", "starting_structures": "92, of which 43 gave electrons to the conduction band and 2 trapped their charge elsewhere in the film", "hydrogen_is": "H on metal", "hydrogen": [{"nearest_O_Å": 2.611, "its_metals": "In at 1.84 Å (5 O), In at 2.24 Å (4 O)", "Bader_charge_e": -0.48}], "trapped_electrons": {"of_the_highest_filled_level": "In with 4 O has 16% (and gains 0.69 e), In with 5 O has 15% (and gains 0.52 e)", "closest_of_those_metals": "In–In at 2.73 Å, against 3.13 in the perfect film"}, "from_the_chosen_site_Å": 0.99, "film's_change": {"furthest_move": "O by 1.98 Å", "move_over_0.5_Å": "3 O", "bonds_broken": "3 In–O", "bonds_made": "6 In–O"}, "atoms_within_3.5_Å_xyz": "H 0.00 0.00 0.00; In 0.04 0.61 -1.74; In -0.28 0.62 2.13; O -0.37 -1.47 -2.13; O -2.13 1.08 -1.72; O -0.75 -1.41 2.52; In -2.98 -0.35 -0.18; O -2.51 0.30 1.78; O 2.05 -2.18 -0.79; O 2.48 0.75 -1.72; O 0.46 2.77 -1.36; In 0.00 3.01 0.84; In -0.22 -3.04 1.21; O -2.14 -2.46 0.39; O 3.07 0.17 1.41", "H's_wavenumbers_cm⁻¹": [1348, 739, 504], "trapped_electrons'_Kohn–Sham_level_eV": {"r²SCAN": -0.77, "HSE06": -1.38, "DD-PBE0": -1.99, "HISS": -1.96, "HSE06, relaxed": -1.44}, "formation_energy_eV": {"r²SCAN": 4.27, "HSE06": 3.93, "DD-PBE0": 3.64, "HISS": 3.98, "HSE06, relaxed": 3.88}, "of_which_the_images'_correction_in_r²SCAN_eV": 0.04, "to_add_for_a_free_energy_eV": {"for its O, against 0.2 bar of O₂": {"100 °C": -0.38}, "for its H, against 0.05 bar of H₂": {"100 °C": 0.27}, "note": "Those two gases can't be in equilibrium together. In H₂, water sets a far lower potential for O, which wasn't calculated."}}], "level_(+1/−1)_from_the_conduction_edge_eV": {"r²SCAN": 0.58, "HSE06": 0.43, "DD-PBE0": 0.14, "HISS": 0.14, "HSE06, relaxed": 0.38}, "that_level_with_the_lower_forms_one_hop_away_eV": {"r²SCAN": 0.67, "HSE06": 0.53, "DD-PBE0": 0.25, "HISS": 0.13, "HSE06, relaxed": 0.49}, "stable_charge_at_the_conduction_edge,_before_any_hop": {"r²SCAN": "+1", "HSE06": "+1", "DD-PBE0": "+1", "HISS": "+1", "HSE06, relaxed": "+1"}, "those_methods_agree_on_it": true, "formation_energy_of_this_site's_vacancy_with_no_H,_before_any_settling_elsewhere,_by_charge_eV": {"+2": {"r²SCAN": 3.96, "HSE06": 3.99, "DD-PBE0": 4.57, "HISS": 4.96, "HSE06, relaxed": 4.04}, "0": {"r²SCAN": 3.38, "HSE06": 3.24, "DD-PBE0": 3.22, "HISS": 3.78, "HSE06, relaxed": 3.23}}, "energy_of_filling_it_from_H₂,_for_each_H,_with_electrons_at_the_conduction_edge_eV": {"from charge 0 to +1": {"r²SCAN": -0.28, "HSE06": -0.16, "DD-PBE0": 0.15, "HISS": -0.07, "HSE06, relaxed": -0.11}, "from charge +2 to +1": {"r²SCAN": -0.86, "HSE06": -0.9, "DD-PBE0": -1.2, "HISS": -1.26, "HSE06, relaxed": -0.92}}, "notes": ["At charge 0, in r²SCAN, the highest filled level lies over the conduction edge or within 0.6 eV of it, so in a larger cell the band may take its electrons."], "note_on_the_runs": "A run of rough relaxations has up to four, with the time of all and the steps of the longest.", "run_times": ["rough r²SCAN relaxations of a search, in our DFT code, 72 runs (155 atoms): 79 to 2,470 s each on 4 vCPUs (AMD EPYC, AMD EPYC 9755, Intel Xeon).", "relaxations with a learned potential, and not DFT, 2 runs (155 atoms): 6 to 10 s each on one shared H100.", "r²SCAN relaxation and single point, in our DFT code, 6 runs (155 atoms): 234 to 736 s each on 8 vCPUs (AMD EPYC, AMD EPYC 9755, Intel Xeon).", "single points in HSE06, DD-PBE0, HISS, with the search for lower states, in our DFT code, 6 runs (155 atoms): 41 to 157 s each on one H100.", "HSE06 relaxation and single point, in our DFT code, 6 runs (155 atoms): 23 to 86 s each on one H100.", "r²SCAN force constants by finite differences, in our DFT code, 3 runs (155 atoms): 247 to 313 s each on 8 vCPUs (AMD EPYC 9755).", "the molecule O₂ in each method, in our DFT code (2 atoms): 331 s on 8 vCPUs (AMD EPYC 9755).", "the molecule H₂ in each method, in our DFT code (2 atoms): 312 s on 8 vCPUs (Intel Xeon).", "single points in r²SCAN, HSE06, DD-PBE0, HISS, with the search for lower states, in our DFT code (155 atoms): 114 s on one H100.", "single points in HSE06, with the search for lower states, in our DFT code (155 atoms): 37 s on one H100."]}